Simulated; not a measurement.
{"formula": "C4H7N2O3PZn", "space_group": "P2_12_12_1", "property": "orbital make-up of the electronic states", "method": {"name": "r²SCAN+rVV10, with Löwdin's projections of the states", "program": "our DFT code", "known_error": "In our tests on 61 crystals, our DFT code and VASP agreed within 0.05 eV on a centre and 1 point on a share nine times in ten, but another choice of orbitals often changes a share by 10 to 60% of itself, and typically moves a centre by 0.1 eV, or by 0.3 for an early metal's d and 0.7 for a metal's p."}, "notes": ["Our DFT code projects the states on free atoms' orbitals, made orthogonal by Löwdin's method, and our own script averages over energy, so counts and shares are approximate.", "A shell's centre is the mean energy of the middle 80% of its filled states, over all its element's atoms, and its marks are the means around their 10% and 90% points. Its count includes its share of the bonds, so a formally empty shell has one too.", "What a shell has below the lowest energy that is counted, as in the 2s bands of N, O and F, is left out, so its count can be short.", "In our tests against measurement (in arXiv:1505.05245 and arXiv:2007.11150), r²SCAN put the d states of Zn and Cd 1.6 to 3.2 eV too high.", "Energies are from the valence-band top, and states are counted down to −12 eV, or −17 for Zn 3d. A shell may have gaps between its marks, so its centre is a mean and needn't be a level. Weight in a distant band can pull a mark far out, and the centre too.", "The shares of the highest filled and the lowest empty state are means over any states that are degenerate with them. Those within 0.3 eV can differ, since a flatter band nearby can outweigh that state.", "The rest of the states lies in shells that aren't named, such as most elements' outer s, or in no orbital, as between the atoms. Most metals' empty p shells aren't projected on, so their neighbours' counts and shares take in part of that weight.", "The remaining notes are on the crystal's structure and ground state.", "The gap in r²SCAN+rVV10 is typically 20 to 30% too narrow, by our tests."], "structure": {"cell": {"a": 5.16, "b": 9.601, "c": 14.246}, "sites": [["Zn", "4a", 0.0404, 0.1113, 0.0781], ["C", "4a", 0.0056, 0.8148, 0.147], ["C", "4a", 0.0435, 0.5602, 0.1783], ["C", "4a", 0.1346, 0.1462, 0.5734], ["C", "4a", 0.1396, 0.285, 0.5946], ["P", "4a", 0.0361, 0.2283, 0.8694], ["O", "4a", 0.0919, 0.1176, 0.9435], ["O", "4a", 0.1834, 0.3645, 0.8849], ["O", "4a", 0.252, 0.7557, 0.6466], ["N", "4a", 0.131, 0.6928, 0.1411], ["N", "4a", 0.1425, 0.9152, 0.1064], ["H", "4a", -0.013, 0.0852, 0.5392], ["H", "4a", 0.0193, 0.4846, 0.122], ["H", "4a", 0.007, 0.3696, 0.5811], ["H", "4a", 0.1399, 0.0765, 0.2856], ["H", "4a", 0.1246, 0.1688, 0.7849], ["H", "4a", 0.1791, 0.326, 0.3186], ["H", "4a", 0.1867, 0.5223, 0.2283]], "relaxed_in": "r²SCAN+rVV10", "starting_structure": "a measured one from the Crystallography Open Database"}, "values": {"filled_shells": {"Zn 3d": {"electrons_per_atom": 9.9, "centre_eV": -3.99, "lower_mark_eV": -5.5, "upper_mark_eV": -1.7}, "C 2p": {"electrons_per_atom": 2.8, "centre_eV": -4.77, "lower_mark_eV": -9.0, "upper_mark_eV": -0.3}, "P 3p": {"electrons_per_atom": 1.4, "centre_eV": -5.19, "lower_mark_eV": -7.4, "upper_mark_eV": -2.7}, "O 2p": {"electrons_per_atom": 5.1, "centre_eV": -2.67, "lower_mark_eV": -6.3, "upper_mark_eV": -0.5}, "N 2p": {"electrons_per_atom": 3.3, "centre_eV": -4.6, "lower_mark_eV": -9.4, "upper_mark_eV": -1.2}, "H 1s": {"electrons_per_atom": 0.7, "centre_eV": -5.34, "lower_mark_eV": -9.0, "upper_mark_eV": -1.9}}, "shares_within_0.3_eV_of_the_valence_band_top_percent": {"C 2p": 70, "O 2p": 21, "N 2p": 5, "Zn 3d": 2, "H 1s": 1, "the rest": 1}, "shares_within_0.3_eV_of_the_conduction_band_bottom_percent": {"C 2p": 55, "N 2p": 29, "H 1s": 5, "P 3p": 1, "the rest": 10}, "shares_of_the_highest_filled_state_percent": {"C 2p": 89, "N 2p": 6, "O 2p": 2, "H 1s": 1, "the rest": 1}, "shares_of_the_lowest_empty_state_percent": {"C 2p": 55, "N 2p": 32, "H 1s": 4, "the rest": 8}}, "ground_state": {"method": "r²SCAN+rVV10", "program": "our DFT code", "energy_above_hull_meV_per_atom": 167, "magnetic_order": "none"}, "run_times": {"this_property": ["Our DFT code, r²SCAN+rVV10 single point with density of states (72 atoms, 45 k-points, 264-point k-mesh for the density of states): 4.2 min on 16 vCPUs (AMD EPYC)."]}}